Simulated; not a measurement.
{"formula": "KEuGeS4", "space_group": "P2_1", "property": "relaxed structure and ground state", "method": {"name": "RPBE", "program": "dft", "in_general": "The crystal is relaxed with density functional theory in a plane-wave PAW code, using RPBE, a GGA functional, with spin. DFT starts from a learned potential's guess (PET-MAD or PET-OMat) where that lies near the starting structure, and from the starting structure too where the guess goes far. A few collinear magnetic orders are tried wherever a moment survives, and the relaxation keeps the starting symmetry unless such an order lowers it. All this is at 0 K, for perfectly ordered crystals, without zero-point energy, spin–orbit coupling, a Hubbard U or long-range dispersion forces.", "caveats": ["The ground state's runs didn't search the filling of the open d or f shell, so a state of lower energy, perhaps with a gap, may have been missed."]}, "notes": ["Eu's 4f electrons are in the valence. Functionals often place such levels poorly, and we haven't tested RPBE on them."], "caution": "Some of these results are doubtful; see the notes after them.", "values": {"volume_Å3_per_atom": 29.53, "density_g_per_cm3": 3.15, "formation_energy_eV_per_atom": -1.074, "band_gap_eV": 0.0, "magnetic_order": "ferromagnetic", "net_spin_moment_μB_per_formula_unit": 6.0, "largest_atomic_spin_moment_μB": 6.42}, "structure": {"cell": {"a": 6.867, "b": 6.945, "c": 9.037, "beta": 106.41}, "sites": [["K", "2a", 0.2314, 0, 0.4319], ["Eu", "2a", 0.2689, 0.9682, 0.945], ["Ge", "2a", 0.2714, 0.5176, 0.1743], ["S", "2a", 0.0701, 0.5838, 0.9369], ["S", "2a", 0.0717, 0.52, 0.3297], ["S", "2a", 0.4875, 0.2465, 0.7793], ["S", "2a", 0.4617, 0.2497, 0.1959]], "relaxed_in": "RPBE", "starting_structure": "a measured one from the Crystallography Open Database", "before_relaxation": {"space_group": "P2_1", "cell": {"a": 6.51, "b": 6.649, "c": 8.603, "beta": 107.8}, "sites": [["K", "2a", 0.2329, 0, 0.4361], ["Eu", "2a", 0.2698, 0.9822, 0.9475], ["Ge", "2a", 0.2792, 0.5165, 0.1792], ["S", "2a", 0.0729, 0.5746, 0.927], ["S", "2a", 0.0792, 0.5187, 0.3411], ["S", "2a", 0.4741, 0.2554, 0.7753], ["S", "2a", 0.4843, 0.2459, 0.2084]]}}, "measured": ["Measured at 167 K: a = 6.510 Å, b = 6.649 Å, c = 8.603 Å and β = 107.80° (Evenson and Dorhout, Inorganic Chemistry, 2001; COD 4319635). The relaxed volume is 16.6% larger. In the measured cell, the relaxed fractional coordinates put every atom within 0.16 Å of its measured place."], "notes_on_the_results": {"notes": ["Relaxed KEuGeS₄: space group P2_1, 14 atoms in the primitive cell, 29.53 Å³ per atom, 3.15 g/cm³", "Neighbours: K has 8 S at 3.40 to 3.84 Å. Eu has 7 S at 2.91 to 3.08 Å. Ge has 4 S (1 at 2.22 and 3 at 2.25 Å) [GeS₄ tetrahedron, angles 101 to 116°]. S1 has 1 Ge at 2.25 Å, 2 Eu at 2.93 and 2.99 Å and 1 K at 3.44 Å. S2 has 1 Ge at 2.22 Å, 1 Eu at 2.91 Å and 3 K (1 at 3.40, 1 at 3.55 and 1 at 3.81 Å). S3 and S4 have 1 Ge at 2.25 Å, 2 Eu at 2.95 to 3.08 Å and 2 K at 3.46 to 3.84 Å. The shortest Eu–Ge distance is 3.58 Å.", "Formation energy: −1.074 eV per atom, from bcc K (space group Im-3m), hcp Eu (space group P6_3/mmc, ferromagnetic in RPBE; RPBE puts this form 24 meV per atom lower than bcc Eu), Ge (space group Fd-3m) and orthorhombic S₈ (space group Fddd).", "Magnetism: undecided, since the lowest states are too close to rank with confidence. One has opposed spins and no net moment, and the results here are for another, which is ferromagnetic, with a net moment of 6.00 μB per formula unit (μ₀M = 0.338 T). The moments within atomic spheres, whose radii are about 0.4 of each atom's shortest bond and so grow with it, are Eu 6.42, S1 −0.10, S2 −0.06, S3 −0.08, S4 −0.09 μB.", "This is the lowest state found from 11 collinear starts. On the structure relaxed from parallel spins, rougher runs with fewer k-points give the states these energies in meV per Eu, by the share of Eu–Eu pairs that are opposed: parallel, 0; none at 4.62 Å, none at 5.36 Å and all at 8.58 Å, +0.9; 1/4 at 4.62 Å, 1/4 at 5.36 Å and 1/4 at 8.58 Å, +9.8; half at 4.62 Å, half at 5.36 Å and half at 8.58 Å, +12.4; all at 4.62 Å, none at 5.36 Å and none at 8.58 Å, +13.9. With the full k-points, and relaxed only where that promised a gain, the best other state lies 1.0 meV per Eu higher. The list leaves out further states, from +15.0 up.", "Band gap (RPBE): none, so it is a metal. The density of states at the Fermi level, averaged over about 0.1 eV, is 0.70 per eV per atom. Its spin polarisation is 100%, in favour of the majority spin. It is a half-metal: the minority spin has a gap of 2.80 eV, with the Fermi level 0.18 eV above the gap's lower edge."]}, "run_times": {"this_calculation": ["RPBE single point, 2 runs (14 atoms, spin-polarised): 35 s (24 k-points) and 82 s (80 k-points, light settings) on 4 vCPUs (Intel Xeon).", "RPBE single point, 17 runs (spin-polarised): from 13 s (14 atoms, 100 k-points, light settings) to 3.6 min (56 atoms, 24 k-points, light settings) on 16 vCPUs, summing to 13 min.", "RPBE relaxation (14 atoms, 96 k-points, spin-polarised, 8 steps): 2.2 min on 16 vCPUs (AMD EPYC).", "RPBE single point with band energies, 2 runs (14 atoms, 240 k-points, spin-polarised): 62 s (bands at 16 k-points) and 1.9 min (bands at 180 k-points) on 16 vCPUs (AMD EPYC).", "Together these used 4.9 vCPU-hours."]}}